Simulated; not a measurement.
{"material": "amorphous Zr₄₇Hf₂₉Y₁₉Ti₅ oxide", "nominal_atomic_percent": {"Hf": 9.98, "O": 65.58, "Ti": 1.72, "Y": 6.54, "Zr": 16.18}, "how_its_cells_were_made": "The learned potential PET-MAD-S 1.6 cooled 6 melts of about 99 atoms (starting temperature 4200 to 4500 K) at 91 to 99 K/ps, with its pressure corrected to DFT's, to 45% of their starting temperature, and then to 300 K in a few ps. VASP, in r²SCAN+rVV10 without spin, then relaxed each glass's atoms and volume at 0 K. Springs kept the hot anions from pairing. So fast a quench leaves more disorder than a real glass has, and the composition may really crystallise or unmix.", "cell": "Number 6 of 6. One cell's values scatter about the glass's.", "atoms_in_the_cell": {"Hf": 10, "O": 65, "Ti": 2, "Y": 6, "Zr": 16}, "structure": {"method": "A learned potential's quench, last relaxed in r²SCAN+rVV10 by our DFT code.", "cubic_cell_side_angstrom": 10.78, "positions_angstrom": {"Hf": [[4.75, 1.88, 7.72], [1.95, 7.37, 0.16], [2.19, 0.3, 9.65], [10.66, 1.75, 4.12], [8.92, 10.01, 3.52], [5.87, 9.56, 3.82], [6.42, 2.31, 3.4], [9.43, 7.38, 5.58], [0.81, 7.9, 3.23], [7.82, 7.3, 9.1]], "O": [[9.77, 5.44, 6.44], [2.9, 5.15, 1.68], [2.33, 8.3, 4.64], [8.25, 9.05, 10.02], [6.35, 9.41, 8.34], [10.68, 6.36, 4.13], [5.8, 6.01, 1.82], [3.81, 0.29, 8.41], [8.31, 10.45, 7.19], [6.95, 2.4, 1.43], [10.66, 3.91, 8.43], [1.21, 2.4, 2.53], [2.99, 2.31, 6.49], [0.76, 0.04, 0.32], [7.37, 9.16, 2.33], [0.16, 8.13, 10.39], [10.44, 8.91, 4.61], [7.05, 5.4, 8.34], [7.82, 8.9, 4.91], [10.32, 2.29, 6.28], [10.07, 8.85, 2.2], [1.02, 5.93, 9.73], [2.75, 9.13, 10.23], [5.98, 7.12, 9.9], [1.41, 2.19, 9.67], [3.6, 0.88, 0.44], [2.25, 6.17, 6.27], [4.1, 3.21, 9.46], [5.97, 4.27, 10.64], [6.2, 1.16, 6.61], [2.88, 8.67, 7.19], [5.0, 4.08, 7.23], [8.79, 4.03, 10.49], [4.9, 8.38, 2.55], [0.65, 6.48, 1.64], [0.52, 4.07, 0.72], [5.28, 9.33, 0.21], [8.13, 6.58, 0.51], [8.37, 2.08, 8.2], [9.51, 0.34, 5.09], [0.06, 7.8, 7.02], [7.94, 6.26, 4.7], [2.64, 4.15, 4.06], [2.27, 8.5, 1.87], [3.5, 6.33, 9.9], [5.31, 8.92, 5.64], [4.48, 0.16, 3.1], [4.53, 5.86, 4.87], [6.04, 1.38, 9.45], [7.8, 3.8, 6.25], [0.04, 3.77, 4.31], [1.48, 0.67, 4.71], [9.77, 0.78, 2.47], [6.8, 4.31, 3.31], [4.9, 3.03, 4.6], [9.04, 0.64, 10.46], [2.13, 4.29, 7.76], [4.81, 6.78, 7.41], [9.45, 6.14, 8.97], [7.82, 7.6, 7.06], [4.54, 2.94, 2.15], [9.29, 4.72, 2.27], [8.43, 2.53, 4.18], [1.08, 0.33, 7.92], [7.06, 0.44, 3.98]], "Ti": [[6.98, 9.24, 6.63], [3.47, 7.55, 5.94]], "Y": [[6.4, 5.65, 6.14], [3.1, 1.86, 3.78], [2.24, 4.18, 10.17], [4.43, 8.58, 8.86], [1.13, 9.71, 6.19], [10.47, 2.02, 0.66]], "Zr": [[7.4, 4.6, 1.31], [10.03, 5.67, 0.16], [3.34, 4.37, 6.03], [8.69, 4.1, 8.19], [0.58, 5.88, 7.65], [7.67, 0.25, 9.08], [5.2, 2.34, 0.24], [5.08, 5.28, 9.07], [6.37, 7.83, 1.12], [8.23, 1.6, 6.16], [4.48, 4.86, 2.99], [8.94, 4.54, 4.39], [1.04, 2.39, 7.55], [9.93, 9.62, 0.37], [3.79, 9.82, 1.41], [1.03, 4.56, 2.69]]}}, "density": {"method": "The volume that VASP's r²SCAN+rVV10 gave after the learned potential's quench.", "known_error": "It was 4% from the measured density (root mean square) in 45 oxide glasses and dense films.", "g_per_cm3": 6.51}, "thermal_conductivity": {"method": "Calculated by the harmonic theory of Allen and Feldman, in r²SCAN+rVV10 without spin, by our plane-wave PAW DFT code. That relaxed the cell's atoms again at its volume, to 0.003 eV/Å, and found its force constants by perturbation theory, at 500 eV and Γ. They were interpolated to 4×4×4 wavevectors, with the long-ranged forces of the Born charges. A mode's diffusivity sums its couplings to the others by the heat flux, and we gave that sum's delta function a Gaussian's standard deviation of 1.1 meV, which is four spacings of the lower half of the modes. The modes have Bose–Einstein statistics, and the structure is frozen at every temperature. Anharmonicity, the long free paths of sound waves, any electrons' heat and a film's interfaces are left out.", "known_error": "It usually reads low, and it failed its check on films. For about 55 bulk oxide glasses at room temperature, it gave a median 0.8 of the measured value, and 0.65 to 1.1 for eight in ten. About a quarter of those were measured as diffusivities, which we multiplied by our own heat capacities. For 19 oxide and nitride films the median was 0.8 too, but that range was 0.5 to 1.6, and it predicted the changes between one laboratory's films no better than assuming none. In–Zn and In–Ga–Zn oxides read 0.45 to 0.75, and no oxide of Hf or Zr could be checked. Other temperatures are nearly unchecked, and the cold values can be much lower still, as Si₃N₄'s was at 100 K.", "at_300_k_w_per_m_k": 0.913, "along_x_y_and_z_at_300_k_w_per_m_k": [0.959, 0.875, 0.904], "by_temperature_w_per_m_k": {"100 K": 0.441, "150 K": 0.622, "200 K": 0.754, "250 K": 0.847, "300 K": 0.913, "400 K": 0.993, "500 K": 1.04, "600 K": 1.06}}, "dielectric_response": {"method": "Perturbation theory in r²SCAN+rVV10 by our DFT code, on a shifted 2×2×2 mesh, with the ions' part from the harmonic modes at Γ. One soft mode can dominate that part in a cell.", "known_error": "These weren't themselves checked against measurements. In 356 oxide cells both constants were a median 2% above those of a method in VASP, whose static constant erred by about 25% against measured oxides. That one was 1.6 to 1.8 times too high for five of nine films with much La or Zr, and only 0.4 to 0.6 of the four highest measured constants, those of Nb₂O₅, SrTa₂O₆, LaLuO₃ and a bismuth borate.", "electronic_dielectric_constant": 4.48, "static_dielectric_constant": 23.5, "mean_born_charges_e": {"Hf": 4.9, "O": -2.5, "Ti": 4.86, "Y": 3.95, "Zr": 5.01}}, "run_times": ["r²SCAN+rVV10 relaxation, perturbation theory with a field and Allen–Feldman sums in our DFT code (99 atoms): 651 s on 16 vCPUs (AMD EPYC)."]}